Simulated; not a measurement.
{"formula": "MgZnAl14", "space_group": "Amm2", "property": "orbital make-up of the electronic states", "method": {"name": "r²SCAN, with Löwdin's projections of the states", "program": "our DFT code", "known_error": "In our tests on 61 crystals, our DFT code and VASP agreed within 0.05 eV on a centre and 1 point on a share nine times in ten, but another choice of orbitals often changes a share by 10 to 60% of itself, and typically moves a centre by 0.1 eV, or by 0.3 for an early metal's d and 0.7 for a metal's p."}, "notes": ["Our DFT code projects the states on free atoms' orbitals, made orthogonal by Löwdin's method, and our own script averages over energy, so counts and shares are approximate.", "A shell's centre is the mean energy of the middle 80% of its filled states, over all its element's atoms, and its marks are the means around their 10% and 90% points. Its count includes its share of the bonds, so a formally empty shell has one too.", "In our tests against measurement (in arXiv:1505.05245 and arXiv:2007.11150), r²SCAN put the d states of Zn and Cd 1.6 to 3.2 eV too high.", "Energies are from the Fermi level, and states are counted down to −17 eV. A shell may have gaps between its marks, so its centre is a mean and needn't be a level. Weight in a distant band can pull a mark far out, and the centre too.", "Densities of states are of both spins, and are converged to about 5%, except beside narrow peaks and in dips. Those at the Fermi level are averaged over about 0.1 eV, so beside a steep edge they take in its tail."], "caution": "Some of these results are doubtful; see the notes after them.", "values": {"filled_shells": {"Zn 3d": {"electrons_per_atom": 9.9, "centre_eV": -7.85, "lower_mark_eV": -8.0, "upper_mark_eV": -7.5}, "Al 3p": {"electrons_per_atom": 2.1, "centre_eV": -4.43, "lower_mark_eV": -8.9, "upper_mark_eV": -0.8}}, "states_at_the_fermi_level_per_eV_per_atom": 0.36, "mean_states_per_eV_per_atom_in_ranges_from_the_fermi_level": {"−1.5 to 0 eV": 0.36, "−0.3 to 0 eV": 0.34, "0 to 0.3 eV": 0.39, "0 to 1.5 eV": 0.4}, "shares_at_the_fermi_level_percent": {"Al 3p": 59, "the rest": 41}, "states_at_the_fermi_level_per_eV_per_atom_of_its_element": {"Zn 3d": 0.014, "Al 3p": 0.24}}, "structure": {"cell": {"a": 9.357, "b": 5.644, "c": 9.836}, "sites": [["Mg", "2a", 0, 0, 0], ["Zn", "2a", 0, 0, 0.497], ["Al", "2b", 0.5, 0, 0.4986], ["Al", "2b", 0.5, 0, 0.9982], ["Al", "4c", 0.2469, 0, 0.664], ["Al", "4c", 0.2533, 0, 0.1665], ["Al", "4d", 0, 0.248, 0.2505], ["Al", "4e", 0.5, 0.249, 0.7477], ["Al", "8f", 0.2532, 0.2481, 0.4141]], "relaxed_in": "r²SCAN", "starting_structure": "a calculated one from the Alexandria database"}, "ground_state": {"method": "r²SCAN", "program": "our DFT code", "energy_above_hull_meV_per_atom": 64, "magnetic_order": "none"}, "notes_on_the_results": {"notes": ["Within 1.5 eV of the Fermi level the density of states, per eV and atom and averaged over about 0.1 eV, is highest (0.44) at +1.35 eV. Within 1.5 eV of the Fermi level it is lowest (0.32) at −0.05 eV.", "The rest of the states lies in shells that aren't named, such as most elements' outer s, or in no orbital, as between the atoms. At the Fermi level it is so large that the named shells are a poor description. Most metals' empty p shells aren't projected on, so their neighbours' counts and shares take in part of that weight."]}, "run_times": {"this_property": ["Our DFT code, r²SCAN single point with density of states (16 atoms, 196 k-points, 1,372-point k-mesh for the density of states): 35 s on 16 vCPUs (AMD EPYC)."]}}